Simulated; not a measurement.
{"formula": "MgNi3C", "space_group": "Pm-3m", "property": "magnetocrystalline anisotropy and orbital moments", "method": {"name": "r²SCAN with spin–orbit coupling, by second variation with a local stand-in for r²SCAN's exchange–correlation kernel in the spins' response", "program": "dft", "known_error": "We haven't tested its orbital moments against measurements."}, "notes": ["Orbital moments are means over a site's atoms, within atomic spheres, in second variation, and positive where parallel to the atom's spin.", "The finest k-mesh has 686 points, with 43 empty bands and a smearing of 0.1 eV."], "caution": "The crystal's structure or ground state is in some doubt; see the notes after the results.", "structure": {"cell": {"a": 3.784}, "sites": [["Mg", "1a", 0, 0, 0], ["Ni", "3c", 0, 0.5, 0.5], ["C", "1b", 0.5, 0.5, 0.5]], "relaxed_in": "r²SCAN", "starting_structure": "a calculated one from the Materials Project"}, "values": {"anisotropy_constant_MJ_per_m3": null, "spin_magnetisation_T": 0.12, "orbital_moments_μB": {"spins along a": {"Ni": 0.007}}}, "ground_state": {"method": "r²SCAN", "program": "dft", "energy_above_hull_meV_per_atom": 53, "magnetic_order": "ferromagnetic", "kind_of_order_is_decided_in_this_method": false}, "notes_on_the_results": {"notes": ["Spin–orbit coupling is added to the collinear state by second variation. In r²SCAN the spin moments within atomic spheres are Ni 0.17, C 0.05 μB.", "The crystal and its order are cubic, so to second order in the coupling no direction is favoured. The fourth-order constant that is left isn't calculated. In a metal it is usually some hundredths of a MJ/m³, but can be much more where an atom has a large orbital moment.", "The remaining notes are on the crystal's structure and ground state.", "The magnetic order is undecided, since the lowest states are too close to rank with confidence. DFT often gives a metal weak moments that the real one lacks, so this one's may not be real."]}, "run_times": {"this_property": ["r²SCAN single point with force-theorem magnetic anisotropy (5 atoms, 686 k-points, spin-polarised): 23 s on 4 vCPUs (Intel Xeon)."]}}